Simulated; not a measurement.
{"material": "amorphous Ta₀.₇Ca₀.₃O₂.₀₅ on monolayer WS₂", "family": "amorphous insulators on monolayer channels", "design": {"channel": "WS2", "host": "Ta", "guest": "Ca", "share": 0.3, "nitrogen": 0}, "what": "one periodic stack of amorphous Ta₀.₇Ca₀.₃O₂.₀₅ and monolayer WS₂, with two interfaces", "formula": "Ca11Ta26W12H8O80S24", "method": "A stack is periodic, with one perfect trigonal prismatic sheet of 12 formula units between the two faces of a film of the insulator. The film was melted and quenched alone by the learned potential PET-MAD, with every mass set to 25 u, and four hydrogens on each face, which extra anions balance (two H₂O in an oxide). Restraints kept it within 21 Å, the anions apart, and each hydrogen on an anion near its face. That potential, with D3's dispersion, laid the sheet on the film and set the stack's height. Then r²SCAN+rVV10 relaxed its atoms for up to about eight steps at Γ, and r²SCAN at one other k-point lined up the sheet and the film's middle by the potentials at their atoms. The insulator's edges are medians over 6 cells of the glass alone, which PET-MAD quenched and r²SCAN relaxed. They are from PBE0 with 1/ε∞ of exact exchange, in one snapshot of PET-MAD's zero-point and 300 K vibrations. The sheet is cut from the 2H crystal, as r²SCAN+rVV10 relaxes that. Its edges are the free sheet's in HSE06, each moved as spin–orbit coupling moves r²SCAN's. The code is our DFT code, but for the crystal, the spin–orbit shifts and the glass's ε∞, which are VASP's.", "check_against_measurements": {"summary": "This method failed its check, against 20 barriers for holes by photoemission on MoS₂ and WS₂ of one or more layers. A change of insulator was 1.31 eV off (root mean square), where 0.5 was allowed and predicting no change gives 1.28. The values were 1.0 eV off, and the worst, one each of TiO₂ and ZnO, 2.5 eV. Three changes of channel on silica were 0.95 eV off, against 0.57. Six conduction edges by internal photoemission were from 0.4 eV too low to 1.4 eV too high. These figures are from before hydrogen was tethered to the anions in the melt. The channel's gap, which the barrier for electrons subtracts, is unchecked, as are the density, the permittivity and the bonds.", "properties": {}}, "caveats": ["The barriers rest on the dipoles of the film's faces, which the potential and the assumed amount of hydrogen set, and the standard errors leave that out. The potential feels no long-range field, and nothing keeps a film unpolarised. So a stack's barriers are for the film's middle, between faces whose own can differ by 2 eV. An insulator that is grown on a sheet may meet it quite differently, and its screening of the sheet's gap isn't included.", "A stack has a gap if r²SCAN gives it over 0.3 eV at its one k-point. The others are averaged in, and the mean is unsound if they are the majority.", "By our own rule, a cell is partly crystallised if its cations' strongest Bragg peak is over half a perfect crystal's. Glassy ones have 0.15 to 0.4 of it, and some lie between.", "The hybrid's gaps of these glasses can miss those of real films by about 2 eV either way. Silica's is 9.9 eV against a measured 8.9 (Afanas'ev and Stesmans, 2000).", "The quick quench leaves defects in some films, such as molecules of water, or silicon with under four anions."], "this_stack": {"electron_barrier_ev": 0.975, "hole_barrier_ev": 2.959, "r2scan_gap_at_one_k_point_ev": 2.331}, "mean_of_all_stacks": {"electron_barrier_ev": 1.362, "hole_barrier_ev": 2.572, "percent_with_a_gap": 100.0}, "partly_crystallised": false, "strongest_bragg_peak_of_the_cations": 0.282, "closest_pair_across_without_hydrogen": {"atoms": "S–O", "angstrom": 2.84}, "hydrogens_on_no_anion": 0, "quench_ps": 14.4, "structure_from_learned_potential": {"lattice_angstrom": [[10.97, 0.0, 0.0], [-5.485, 9.5, 0.0], [0.0, 0.0, 26.61]], "sites_fractional": [["W", 0.1492, 0.6625, 0.0612], ["S", 0.8189, 0.3303, 0.0017], ["S", 0.8155, 0.3291, 0.1194], ["W", 0.3159, 0.995, 0.0606], ["S", 0.9835, 0.6632, 0.0021], ["S", 0.9822, 0.662, 0.1201], ["W", 0.1495, 0.1614, 0.0616], ["S", 0.8174, 0.8293, 0.0025], ["S", 0.8153, 0.8281, 0.1203], ["W", 0.3166, 0.4959, 0.0611], ["S", 0.9824, 0.161, 0.0038], ["S", 0.9825, 0.1624, 0.1207], ["W", 0.4828, 0.829, 0.0604], ["S", 0.1504, 0.4972, 0.0034], ["S", 0.1507, 0.4964, 0.1202], ["W", 0.483, 0.3293, 0.0605], ["S", 0.1491, 0.9957, 0.0025], ["S", 0.1508, 0.9956, 0.1201], ["W", 0.6504, 0.6625, 0.0609], ["S", 0.3147, 0.3284, 0.0024], ["S", 0.3169, 0.3287, 0.1193], ["W", 0.8168, 0.9946, 0.0616], ["S", 0.4833, 0.662, 0.0021], ["S", 0.4839, 0.664, 0.1193], ["W", 0.6505, 0.1643, 0.0598], ["S", 0.3163, 0.8288, 0.0017], ["S", 0.3168, 0.8289, 0.1188], ["W", 0.8166, 0.4962, 0.0606], ["S", 0.4821, 0.1623, 0.0015], ["S", 0.4836, 0.1625, 0.1186], ["W", 0.983, 0.8287, 0.0615], ["S", 0.6496, 0.496, 0.0016], ["S", 0.649, 0.4952, 0.1192], ["W", 0.9835, 0.3297, 0.0614], ["S", 0.6523, 0.9964, 0.0022], ["S", 0.6493, 0.9987, 0.1179], ["Ca", 0.9912, 0.079, 0.5989], ["Ca", 0.5462, 0.7379, 0.3695], ["Ta", 0.5778, 0.5668, 0.2776], ["O", 0.9248, 0.2327, 0.7458], ["O", 0.0327, 0.4945, 0.3735], ["O", 0.4457, 0.3688, 0.5038], ["O", 0.1451, 0.117, 0.5311], ["O", 0.2165, 0.4411, 0.8272], ["O", 0.2022, 0.7409, 0.6914], ["Ta", 0.9259, 0.5532, 0.5069], ["O", 0.6624, 0.887, 0.7982], ["O", 0.8855, 0.9924, 0.7109], ["O", 0.3767, 0.6151, 0.5145], ["O", 0.0973, 0.3328, 0.9183], ["O", 0.6957, 0.6953, 0.3264], ["Ta", 0.1828, 0.5177, 0.5434], ["Ta", 0.096, 0.4065, 0.2953], ["O", 0.3127, 0.024, 0.6909], ["O", 0.8259, 0.6701, 0.8611], ["O", 0.3809, 0.1514, 0.4577], ["O", 0.9886, 0.7752, 0.6954], ["O", 0.9511, 0.1751, 0.308], ["O", 0.6953, 0.7011, 0.5344], ["O", 0.4041, 0.0465, 0.3098], ["O", 0.4248, 0.7069, 0.7488], ["Ta", 0.8682, 0.2738, 0.6815], ["Ca", 0.7637, 0.4021, 0.2826], ["Ta", 0.0281, 0.3255, 0.8599], ["O", 0.4985, 0.6994, 0.2766], ["O", 0.7502, 0.6278, 0.2415], ["O", 0.9825, 0.4508, 0.5531], ["O", 0.8566, 0.8412, 0.623], ["O", 0.8192, 0.1999, 0.8762], ["Ca", 0.8205, 0.1167, 0.2359], ["Ta", 0.8361, 0.8046, 0.7003], ["O", 0.4998, 0.5228, 0.5903], ["O", 0.2028, 0.3679, 0.4695], ["O", 0.2184, 0.5955, 0.2885], ["Ta", 0.2929, 0.1816, 0.7082], ["O", 0.3282, 0.6316, 0.4013], ["Ta", 0.7059, 0.6536, 0.6045], ["Ta", 0.019, 0.1295, 0.7595], ["O", 0.5646, 0.6195, 0.4387], ["Ta", 0.556, 0.2533, 0.4979], ["Ta", 0.0216, 0.115, 0.3596], ["O", 0.539, 0.3663, 0.2796], ["O", 0.4006, 0.456, 0.3193], ["O", 0.7386, 0.8868, 0.8844], ["O", 0.3416, 0.4837, 0.6768], ["O", 0.8871, 0.6192, 0.3266], ["O", 0.4308, 0.2826, 0.6509], ["O", 0.6555, 0.1974, 0.2361], ["Ta", 0.321, 0.2976, 0.2743], ["O", 0.0714, 0.7453, 0.7933], ["O", 0.8587, 0.1614, 0.6292], ["O", 0.166, 0.8125, 0.3676], ["O", 0.1746, 0.1933, 0.6524], ["O", 0.235, 0.6511, 0.5911], ["O", 0.6545, 0.6677, 0.6759], ["Ta", 0.5084, 0.898, 0.7559], ["Ta", 0.335, 0.3766, 0.625], ["Ta", 0.7122, 0.7461, 0.8343], ["O", 0.8617, 0.9305, 0.2448], ["O", 0.5961, 0.9616, 0.3789], ["Ca", 0.6277, 0.2826, 0.7717], ["O", 0.5312, 0.9384, 0.6886], ["Ta", 0.1789, 0.855, 0.7343], ["O", 0.1447, 0.3474, 0.3654], ["Ca", 0.3691, 0.6997, 0.6638], ["O", 0.6502, 0.1815, 0.4582], ["Ta", 0.2435, 0.2142, 0.4778], ["O", 0.6166, 0.0793, 0.8003], ["O", 0.129, 0.0226, 0.7489], ["O", 0.4394, 0.4722, 0.2181], ["O", 0.3463, 0.9084, 0.7737], ["Ca", 0.5185, 0.1229, 0.641], ["O", 0.0554, 0.832, 0.26], ["O", 0.4345, 0.2928, 0.7528], ["O", 0.9206, 0.6356, 0.4423], ["O", 0.2061, 0.1604, 0.3232], ["O", 0.9986, 0.4509, 0.6666], ["O", 0.991, 0.4829, 0.8551], ["Ta", 0.0016, 0.6488, 0.3791], ["O", 0.1925, 0.2778, 0.7445], ["Ta", 0.4623, 0.1115, 0.2453], ["O", 0.3873, 0.9382, 0.2168], ["O", 0.3364, 0.1776, 0.2248], ["O", 0.54, 0.5968, 0.8341], ["O", 0.948, 0.3845, 0.2583], ["O", 0.141, 0.1179, 0.4208], ["O", 0.5205, 0.1638, 0.5562], ["Ca", 0.0218, 0.6367, 0.6286], ["Ca", 0.29, 0.0473, 0.3778], ["Ca", 0.3896, 0.49, 0.766], ["O", 0.6986, 0.3689, 0.8637], ["O", 0.1045, 0.5529, 0.4747], ["Ta", 0.9206, 0.5912, 0.8237], ["O", 0.9885, 0.7027, 0.5456], ["O", 0.6912, 0.2547, 0.6926], ["O", 0.7954, 0.7559, 0.7697], ["O", 0.1991, 0.3725, 0.576], ["Ta", 0.6852, 0.018, 0.856], ["O", 0.9471, 0.9267, 0.3449], ["O", 0.7366, 0.2611, 0.3517], ["O", 0.8938, 0.1329, 0.4082], ["Ta", 0.7228, 0.1369, 0.3986], ["Ta", 0.8855, 0.8046, 0.2803], ["Ca", 0.2357, 0.8094, 0.2801], ["O", 0.8188, 0.492, 0.7716], ["O", 0.7236, 0.4343, 0.5076], ["O", 0.1758, 0.3319, 0.2497], ["Ta", 0.1731, 0.479, 0.4177], ["O", 0.5188, 0.9588, 0.8928], ["O", 0.9958, 0.1405, 0.8283], ["Ta", 0.5215, 0.5751, 0.5026], ["O", 0.7802, 0.5446, 0.6129], ["O", 0.6132, 0.9133, 0.2174], ["H", 0.5265, 0.9181, 0.2125], ["H", 0.3953, 0.6527, 0.2745], ["H", 0.3851, 0.5121, 0.2053], ["H", 0.5823, 0.831, 0.2397], ["H", 0.7381, 0.3145, 0.8786], ["H", 0.4948, 0.9113, 0.9249], ["H", 0.661, 0.3982, 0.891], ["H", 0.2824, 0.4956, 0.8535]]}, "structure_after_r2scan": {"lattice_angstrom": [[10.97, 0.0, 0.0], [-5.485, 9.5, 0.0], [0.0, 0.0, 26.61]], "sites_fractional": [["W", 0.1016, 0.6623, 0.0639], ["S", 0.7707, 0.331, 0.0043], ["S", 0.7694, 0.3303, 0.1224], ["W", 0.2689, 0.9956, 0.0644], ["S", 0.9358, 0.664, 0.005], ["S", 0.9355, 0.662, 0.1234], ["W", 0.1026, 0.1622, 0.0649], ["S", 0.7691, 0.8287, 0.0057], ["S", 0.7687, 0.8285, 0.1241], ["W", 0.2686, 0.4954, 0.0643], ["S", 0.9348, 0.1605, 0.006], ["S", 0.935, 0.1629, 0.1238], ["W", 0.4344, 0.8288, 0.0641], ["S", 0.1026, 0.4968, 0.0054], ["S", 0.1019, 0.4959, 0.1233], ["W", 0.4362, 0.3296, 0.0647], ["S", 0.102, 0.9961, 0.0057], ["S", 0.1029, 0.9956, 0.124], ["W", 0.6027, 0.6626, 0.0647], ["S", 0.2697, 0.3285, 0.006], ["S", 0.2689, 0.329, 0.1236], ["W", 0.7687, 0.9947, 0.0647], ["S", 0.4358, 0.6621, 0.0054], ["S", 0.4352, 0.6632, 0.1233], ["W", 0.6034, 0.1643, 0.0631], ["S", 0.2684, 0.8293, 0.0048], ["S", 0.2668, 0.8272, 0.1226], ["W", 0.7695, 0.4968, 0.0638], ["S", 0.4349, 0.1631, 0.005], ["S", 0.4385, 0.1628, 0.1227], ["W", 0.9356, 0.8295, 0.0648], ["S", 0.6018, 0.4962, 0.0052], ["S", 0.6037, 0.4959, 0.1234], ["W", 0.936, 0.3296, 0.0639], ["S", 0.6031, 0.9953, 0.0054], ["S", 0.6015, 0.9982, 0.1218], ["Ca", 0.0075, 0.0763, 0.5969], ["Ca", 0.57, 0.7533, 0.3716], ["Ta", 0.5789, 0.5637, 0.2789], ["O", 0.9467, 0.2343, 0.7416], ["O", 0.0488, 0.489, 0.3703], ["O", 0.4648, 0.3697, 0.5008], ["O", 0.1704, 0.1215, 0.5329], ["O", 0.239, 0.4255, 0.8315], ["O", 0.2167, 0.7379, 0.69], ["Ta", 0.9413, 0.5517, 0.5047], ["O", 0.6779, 0.8799, 0.795], ["O", 0.9011, 0.9889, 0.7103], ["O", 0.3956, 0.6188, 0.5139], ["O", 0.1016, 0.3292, 0.9219], ["O", 0.7029, 0.6923, 0.3274], ["Ta", 0.1997, 0.519, 0.5411], ["Ta", 0.092, 0.4097, 0.2973], ["O", 0.3263, 0.0215, 0.689], ["O", 0.8447, 0.6672, 0.8581], ["O", 0.3945, 0.1502, 0.4561], ["O", 0.0057, 0.7752, 0.6936], ["O", 0.946, 0.1782, 0.3141], ["O", 0.7106, 0.7026, 0.5333], ["O", 0.4134, 0.0562, 0.3087], ["O", 0.4373, 0.703, 0.7472], ["Ta", 0.8853, 0.2738, 0.6784], ["Ca", 0.772, 0.4136, 0.2749], ["Ta", 0.0455, 0.3245, 0.8615], ["O", 0.499, 0.6956, 0.2847], ["O", 0.754, 0.6273, 0.2429], ["O", 0.9985, 0.449, 0.5504], ["O", 0.8744, 0.84, 0.6212], ["O", 0.8351, 0.2021, 0.8734], ["Ca", 0.8203, 0.1171, 0.2399], ["Ta", 0.8517, 0.8025, 0.6985], ["O", 0.5151, 0.5201, 0.5884], ["O", 0.2263, 0.3725, 0.4696], ["O", 0.2191, 0.5961, 0.2862], ["Ta", 0.3093, 0.1809, 0.7066], ["O", 0.3453, 0.6312, 0.3992], ["Ta", 0.7221, 0.6528, 0.6029], ["Ta", 0.0347, 0.1278, 0.7585], ["O", 0.5833, 0.6257, 0.4382], ["Ta", 0.5737, 0.2535, 0.4948], ["Ta", 0.0303, 0.1178, 0.3614], ["O", 0.5424, 0.3615, 0.2709], ["O", 0.4236, 0.442, 0.3252], ["O", 0.7639, 0.8889, 0.8803], ["O", 0.3585, 0.4792, 0.6757], ["O", 0.8975, 0.6175, 0.3258], ["O", 0.4441, 0.2778, 0.6479], ["O", 0.661, 0.2006, 0.235], ["Ta", 0.3208, 0.2946, 0.2759], ["O", 0.0889, 0.7432, 0.7914], ["O", 0.8744, 0.1594, 0.6269], ["O", 0.1775, 0.8089, 0.3657], ["O", 0.1893, 0.1933, 0.6515], ["O", 0.2504, 0.6527, 0.5888], ["O", 0.6679, 0.67, 0.6729], ["Ta", 0.5247, 0.8952, 0.7534], ["Ta", 0.3497, 0.3743, 0.6228], ["Ta", 0.7289, 0.741, 0.8322], ["O", 0.8654, 0.9334, 0.2483], ["O", 0.6302, 0.982, 0.3711], ["Ca", 0.6468, 0.2817, 0.7688], ["O", 0.5454, 0.9337, 0.686], ["Ta", 0.1947, 0.8534, 0.7327], ["O", 0.166, 0.3478, 0.3639], ["Ca", 0.3828, 0.6947, 0.6622], ["O", 0.6688, 0.1885, 0.4527], ["Ta", 0.2602, 0.2135, 0.4773], ["O", 0.6407, 0.0781, 0.7952], ["O", 0.1454, 0.0205, 0.7474], ["O", 0.4297, 0.4788, 0.2231], ["O", 0.3643, 0.9082, 0.7717], ["Ca", 0.5323, 0.1197, 0.6373], ["O", 0.06, 0.8348, 0.2625], ["O", 0.4545, 0.2934, 0.7499], ["O", 0.9351, 0.6299, 0.4397], ["O", 0.2052, 0.1531, 0.324], ["O", 0.0152, 0.4508, 0.6631], ["O", 0.0164, 0.4845, 0.8525], ["Ta", 0.0151, 0.6432, 0.3765], ["O", 0.211, 0.2745, 0.7446], ["Ta", 0.4689, 0.1243, 0.2444], ["O", 0.3948, 0.9503, 0.2158], ["O", 0.3261, 0.1747, 0.226], ["O", 0.557, 0.5908, 0.8335], ["O", 0.9505, 0.3809, 0.2555], ["O", 0.1495, 0.1149, 0.4222], ["O", 0.5414, 0.1625, 0.5528], ["Ca", 0.0388, 0.6386, 0.6262], ["Ca", 0.296, 0.0437, 0.3771], ["Ca", 0.4045, 0.4873, 0.7661], ["O", 0.726, 0.3732, 0.8584], ["O", 0.1204, 0.551, 0.4721], ["Ta", 0.9386, 0.5864, 0.8214], ["O", 0.0051, 0.7027, 0.5429], ["O", 0.7067, 0.2508, 0.6896], ["O", 0.8066, 0.7452, 0.7668], ["O", 0.2134, 0.3744, 0.5753], ["Ta", 0.7094, 0.0177, 0.852], ["O", 0.9467, 0.9274, 0.3478], ["O", 0.7627, 0.287, 0.3487], ["O", 0.9201, 0.1577, 0.4128], ["Ta", 0.7512, 0.1571, 0.3929], ["Ta", 0.8888, 0.8057, 0.2822], ["Ca", 0.2455, 0.8161, 0.2771], ["O", 0.8426, 0.4891, 0.7678], ["O", 0.7389, 0.4357, 0.5065], ["O", 0.1744, 0.3294, 0.2556], ["Ta", 0.1922, 0.4764, 0.416], ["O", 0.5404, 0.9538, 0.8873], ["O", 0.005, 0.1376, 0.8267], ["Ta", 0.5379, 0.5754, 0.5014], ["O", 0.7971, 0.5446, 0.6119], ["O", 0.6137, 0.9131, 0.2236], ["H", 0.5292, 0.9207, 0.2169], ["H", 0.396, 0.6518, 0.2815], ["H", 0.3726, 0.5192, 0.2137], ["H", 0.5813, 0.8318, 0.2461], ["H", 0.7592, 0.3128, 0.8735], ["H", 0.5296, 0.9186, 0.9214], ["H", 0.6787, 0.3952, 0.8845], ["H", 0.3066, 0.4698, 0.8583]]}, "definitions": "The barrier for holes is the channel's valence edge less the insulator's, and that for electrons is the insulator's conduction edge less the channel's. By our own rule, the glass's valence edge passes over one filled level for every 20 anions, which in oxides usually puts it 0.2 to 0.7 eV under the highest, and with nitrogen can put it further. Its conduction edge passes over up to as many empty levels that are spread over fewer than ten atoms.", "run_times": ["r²SCAN and HSE06 on the channel in our DFT code, 2 runs (3 to 12 atoms): 22 to 28 s each on 16 vCPUs (AMD EPYC, Intel Xeon).", "melt, quench and vibrations of the glass with PET-MAD, 6 runs (104 atoms): 1,608 to 1,800 s each on 4 vCPUs (AMD EPYC).", "r²SCAN relaxation of the glass in our DFT code, 6 runs (104 atoms): 127 to 1,175 s each on 16 vCPUs (AMD EPYC, Intel Xeon).", "levels of the glass in our DFT code, once with HSE06 and twice with dielectric-dependent PBE0, 6 runs (104 atoms): 307 to 960 s each on 16 vCPUs (AMD EPYC, Intel Xeon).", "melt and quench of the film with PET-MAD, 16 runs (125 atoms): 1,939 to 2,838 s each on 4 vCPUs (AMD EPYC).", "relaxation of the sheet on the film with PET-MAD and D3, 16 runs (161 atoms): 454 to 661 s each on 4 vCPUs (AMD EPYC).", "r²SCAN+rVV10 relaxation of the stack in our DFT code, 16 runs (161 atoms): 71 to 257 s each on 16 vCPUs (AMD EPYC, Intel Xeon)."]}